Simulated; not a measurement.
{"formula": "CsCuCl3", "space_group": "C2/c", "property": "altermagnetism and spin splitting", "method": {"name": "r²SCAN+U+rVV10 (U = 3 eV on Cu)", "program": "dft", "known_error": "Its classing of a given order agreed with a second analysis for all 137 antiferromagnets in our tests, so it is as sure as the calculated order and structure."}, "notes": ["The remaining notes are on the crystal's structure and ground state.", "In our tests on five chlorides and bromides, the gap in r²SCAN with a U was up to 1.5 eV too narrow.", "r²SCAN+U+rVV10 can choose the wrong magnetic order, or give one to a crystal that really has none.", "With a U, an order of the d orbitals can distort a crystal far more than it really does."], "values": {"is_altermagnet": false, "largest_spin_moment_within_a_sphere_μB": 0.6, "best_other_order_less_best_altermagnet_meV_per_magnetic_atom": -9.1}, "measured": ["Measured on CsCuCl3 (phase not stated): ordered moment 0.58 μB (for Cu, 4.2 K, neutron diffraction).", "Measured on CsCuCl3 (hexagonal, P6122): ordered moment 0.58 μB (for Cu, 4.2 K)."], "structure": {"cell": {"a": 7.172, "b": 12.145, "c": 6.054, "beta": 93.99}, "sites": [["Cs", "4e", 0, 0.3369, 0.25], ["Cu", "4a", 0, 0, 0], ["Cl", "4e", 0, 0.8517, 0.25], ["Cl", "8f", 0.2385, 0.0829, 0.214]], "relaxed_in": "r²SCAN+U+rVV10 (U = 3 eV on Cu)", "starting_structure": "a calculated one from the Materials Project"}, "ground_state": {"method": "r²SCAN+U+rVV10", "program": "dft", "energy_above_hull_meV_per_atom": 0, "magnetic_order": "antiferromagnetic"}, "notes_on_the_results": {"notes": ["In the calculated order, spins are parallel out to 6.05 Å, and opposed in all of the Cu–Cu pairs at 7.05 Å and in none at 7.17 Å. The real crystal's pattern can be another.", "It isn't an altermagnet, since a translation takes one spin's atoms to the other's, which makes the two spins' bands the same at every k-point. Of the orders that were searched, the best altermagnet lies 9.1 meV per Cu higher. That compares the best order of each sort on the structure and k-points of the search's rougher runs, and so leaves out what each gains by relaxing.", "The remaining notes are on the crystal's structure and ground state.", "The crystal's relaxation began in space group P6_3mc with 10 atoms in the primitive cell, and didn't keep that symmetry."]}}